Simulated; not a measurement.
{"formula": "Zn5TeSe4", "space_group": "I-4m2", "property": "point defect", "of": {"defect": "Se on Te's site"}, "method": {"name": "DD-RSH-CAM supercell at one k-point, with the atoms held where r²SCAN left them after a search in PBEsol, and corrected for its size", "program": "VASP 6.6.1, with our DFT code for the band gap and the permittivities, and pydefect 0.10.1 for the correction"}, "notes": ["Charges from +2 to −2 were calculated, in a supercell of 90 atoms whose images lie 12.2 Å apart. There, at one mean-value k-point, away from Γ, VASP relaxed twelve defect structures with PBEsol, and then, with r²SCAN, the best at each charge that the defect held. A relaxation stops, often at its first step in the second functional, once it is predicted to gain under 4 meV more in the first or 8 meV in the second, and that gain is counted. One that runs out of steps may have up to 50 meV left. The size correction (after Kumagai and Oba) uses a static permittivity of 9.7 to 9.8 by axis.", "An electron that might trap itself beside it wasn't sought. Only the nearest neighbours are listed, so longer bonds may be left out.", "The remaining notes are on the crystal's structure and ground state.", "The gap in r²SCAN is typically 20 to 30% too narrow, by our tests.", "With spin–orbit coupling a gap in r²SCAN is usually too narrow, so it needn't be nearer the real one than the gap without."], "structure": {"cell": {"a": 4.078, "c": 28.681}, "sites": [["Zn", "2a", 0, 0, 0], ["Zn", "4e", 0, 0, 0.1937], ["Zn", "4e", 0, 0, 0.4033], ["Te", "2c", 0, 0.5, 0.25], ["Se", "4f", 0, 0.5, 0.0483], ["Se", "4f", 0, 0.5, 0.6451]], "relaxed_in": "r²SCAN", "starting_structure": "a calculated one from the Materials Project"}, "values": {"host_band_gap_eV": 2.61, "stable_charges": [0], "transition_levels": []}, "ground_state": {"method": "r²SCAN", "program": "our DFT code", "energy_above_hull_meV_per_atom": 15, "magnetic_order": "none"}, "notes_on_the_results": {"notes": ["VASP then ran DD-RSH-CAM on one of the defect's structures and on the perfect cell, with the atoms held. Those are the states that were stable in r²SCAN or might become so, and the hybrid hasn't tested any other charge. The valence-band top is the perfect cell's highest level, moved by r²SCAN's step from its k-point to the true top, and the gap of 2.6 eV is DD-RSH-CAM's by our DFT code. These values leave out spin–orbit coupling, which narrows the ground state's gap by 0.21 eV. DD-RSH-CAM's share of exact exchange falls from 100% at short range to 15% at long range, which is the inverse of the crystal's electronic permittivity, and is half way between at 0.4 Å.", "The defect is neutral at every Fermi level, with no level found in the gap. No positive state was found to be stable in the gap. No negative state was found to be stable in the gap.", "Counting from the valence-band top, the study from r²SCAN's energies, in HSE06's gap of 2.1 eV, has no level in the gap.", "At a charge of 0, it has 4 Zn at 2.47 Å, where Te had 4 Zn at 2.60 Å."], "on_the_method": {"known_error": "This sort of defect wasn't checked systematically, but donors' levels deeper than 0.1 eV were 0.4 eV from measured ones on average, and anion vacancies' 0.2 eV."}}, "run_times": {"this_property": ["Our DFT code, r²SCAN DFPT permittivity and Born charges with their ground state (10 atoms, 81 k-points, 392-point k-mesh for the density and further k-points of its own for the field's response): 61 s on 16 vCPUs (AMD EPYC).", "Our DFT code, RPA@r²SCAN dielectric matrix at one q-point with its ground state (10 atoms, 9 k-points, 995 empty bands, 150 eV screening cutoff): 37 s on 16 vCPUs (AMD EPYC).", "Our DFT code, DD-RSH-CAM single point (10 atoms, 49 k-points): 28 s on 16 vCPUs (AMD EPYC 9R45).", "Our DFT code, r²SCAN single point (10 atoms, 49 k-points): 7 s on 4 vCPUs (Intel Xeon 6975P-C).", "Our DFT code, HSE06 single point (10 atoms, 49 k-points): 40 s on 16 vCPUs (Intel Xeon).", "Our DFT code, r²SCAN single point with band energies (10 atoms, 81 k-points, bands at 4 k-points): 9 s on 4 vCPUs (Intel Xeon 6975P-C).", "Our DFT code, r²SCAN DFPT Γ-point phonons, permittivity and Born charges with their ground state (10 atoms, 81 k-points, 392-point k-mesh for the density and further k-points of its own for the field's response): 68 s on 16 vCPUs (AMD EPYC).", "pydefect, finite-size charge corrections, 10 runs: 2 to 3 s each on 4 vCPUs, summing to 21 s.", "Its runs, timed or not, include those on the perfect crystal, and the semilocal search for the defect's structures."]}}